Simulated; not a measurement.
{"formula": "AgInTe2", "space_group": "I-42d", "property": "relaxed structure and ground state", "method": {"name": "r²SCANh", "program": "dft", "in_general": "The crystal is relaxed with density functional theory in a plane-wave PAW code, using r²SCANh, a hybrid of r²SCAN with a tenth of exact exchange, with spin. DFT starts from a learned potential's guess (PET-MAD or PET-OMat) where that lies near the starting structure, and from the starting structure too where the guess goes far. A few collinear magnetic orders are tried wherever a moment survives, and the relaxation keeps the starting symmetry unless such an order lowers it. All this is at 0 K, for perfectly ordered crystals, without zero-point energy, spin–orbit coupling, a Hubbard U or long-range dispersion forces. Here r²SCAN relaxes each crystal first and searches its magnetic orders. r²SCANh then relaxes it again on a coarser k-mesh, and its energy is corrected to the usual mesh by the change that r²SCAN shows between the two. That leaves an error of about 2 meV per atom in an insulator, and up to 20 in a metal. Where both functionals give a crystal no moments and a gap of over 0.15 eV, and r²SCAN shows that the coarser mesh displaces its structure, that is corrected in the same way.", "caveats": ["Spin–orbit coupling, which is left out, may narrow this gap. In our tests on 257 tellurides, pooled over methods from PBE and r²SCAN to hybrids and G₀W₀, it took 0.2 eV off the gap in the median, and up to 0.6."]}, "values": {"volume_Å3_per_atom": 33.93, "density_g_per_cm3": 5.85, "formation_energy_eV_per_atom": -0.423, "band_gap_eV": 1.07, "least_direct_gap_eV": 1.07, "magnetic_order": "none"}, "structure": {"cell": {"a": 6.514, "c": 12.794}, "sites": [["Ag", "4a", 0, 0, 0], ["In", "4b", 0, 0, 0.5], ["Te", "8d", 0.2489, 0.25, 0.125]], "relaxed_in": "r²SCANh", "starting_structure": "a measured one from the Crystallography Open Database", "before_relaxation": {"space_group": "I-42d", "cell": {"a": 6.467, "c": 12.633}, "sites": [["Ag", "4a", 0, 0, 0], ["In", "4b", 0, 0, 0.5], ["Te", "8d", 0.2618, 0.25, 0.125]]}}, "measured": ["Measured at an unlisted temperature: a = 6.467 Å and c = 12.633 Å (Kasiviswanathan et al., Journal of Materials Science Letters, 1986; COD 1509412). The relaxed volume is 2.8% larger. In the measured cell, the relaxed fractional coordinates put every atom within 0.09 Å of its measured place."], "notes_on_the_results": {"notes": ["Relaxed AgInTe₂: space group I-42d, 8 atoms in the primitive cell, 33.93 Å³ per atom, 5.85 g/cm³", "Neighbours: Ag has 4 Te at 2.80 Å [AgTe₄ tetrahedron]. In has 4 Te at 2.81 Å [InTe₄ tetrahedron]. Te has 2 Ag at 2.80 Å and 2 In at 2.81 Å.", "Formation energy: −0.423 eV per atom, from fcc Ag (space group Fm-3m), tetragonal In (space group I4/mmm) and trigonal Te (space group P3_121).", "Magnetism: no moments. No lower state with moments came from a search in r²SCAN, or from a start with high spins in r²SCANh.", "r²SCAN had relaxed the crystal to 34.11 Å³ per atom.", "Band gap (r²SCANh): 1.07 eV, direct, at Γ. Spin–orbit coupling, which is left out, may narrow this gap. In our tests on 257 tellurides, pooled over methods from PBE and r²SCAN to hybrids and G₀W₀, it took 0.2 eV off the gap in the median, and up to 0.6. On this structure r²SCAN's gap is 0.59 eV, and direct."]}, "run_times": {"this_calculation": ["r²SCAN single point, 5 runs (8 atoms): from 8 s (32 k-points) to 28 s (32 k-points, spin-polarised) on 4 vCPUs, summing to 68 s.", "r²SCAN relaxation (8 atoms, 75 k-points, 4 steps): 35 s on 4 vCPUs (Intel Xeon 6975P-C).", "r²SCANh single point, 6 runs (8 atoms): from 30 s (75 k-points) to 78 s (32 k-points, spin-polarised) on 16 vCPUs (AMD EPYC), summing to 5.0 min.", "PBEsol+U single point (8 atoms, 16 k-points, spin-polarised): 6 s on 4 vCPUs (AMD EPYC).", "r²SCANh relaxation (8 atoms, 32 k-points, 4 steps): 1.9 min on 16 vCPUs (AMD EPYC).", "r²SCAN single point with band energies, 2 runs (8 atoms, 5×5×5 k-mesh): 13 s (bands at 3 k-points) and 28 s (bands at 61 k-points) on 4 vCPUs (AMD EPYC).", "Together these used 2.0 vCPU-hours."]}}